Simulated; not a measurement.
{"formula": "Cu2FeGa", "space_group": "P4/mmm", "property": "optical response and colour of a metal", "method": {"name": "r²SCAN", "program": "dft", "known_error": "In our tests on 21 metals, its reflectance near 633 nm missed the measured one by 4 percentage points in the median, but by 19 to 28 in copper, TiN and AuAl₂, and in an earlier test by 38 in VN."}, "notes": ["The spectrum is that of independent particles, without local fields or spin–orbit coupling. The free electrons' damping isn't calculated, but taken as 0.1 eV. The transitions between bands are smeared by 0.1 eV, and their lifetimes, which would smooth peaks and dips, are left out.", "A reflectance is a flat surface's at normal incidence, and the colour is that of its mirror reflection in daylight. They and ε are means over polarisations. The film is free-standing and has that mean ε, and the sunlight is AM1.5G. The sphere is far smaller than the wavelength, and a value for a range is a mean over photon energy. The dip is the lowest clear local minimum from 390 to 750 nm, and its place is only rough.", "r²SCAN puts the filled d bands of Cu too high, so any transitions from them begin too low, in a true metal by some tenths of an eV. These are the figures of the magnetic order that is given, and can change much with that order. The plasma energy and colour can be far off if the moments are false.", "The lowest plasmon is taken as the first energy at which ε₁ rises through zero with an ε₂ under 2, or under 5 if that zero is sharp. The strongest peak of energy loss can lie far higher. Over 8 eV ε₁ often grazes zero, so the plasmon can be many eV wide, and another zero could have counted. Its energy hasn't been tested against measurement.", "The remaining notes are on the crystal's structure and ground state.", "r²SCAN puts the magnetic metals Cr, Fe and Co too low in energy beside many of their compounds, so one that has been made can seem unstable, most of all where that element is among its competing phases.", "r²SCAN can give a metal moments that are too large, or that the real one lacks, and can choose the wrong order."], "values": {"unscreened_plasma_energy_of_free_electrons_eV": 4.03, "least_unscreened_plasma_energy_over_polarisations_eV": 2.13, "polarisation_of_plasmon_and_onset": "across c", "lowest_plasmon_eV": 16.6, "interband_onset_eV": null, "reflectance_percent": {"450 nm": 64, "550 nm": 63, "633 nm": 69, "650 nm": 69}, "permittivity_at_633_nm": {"ε1": -14, "ε2": 37}, "dip_in_reflectance": {"wavelength_nm": 550, "reflectance_percent": 63}, "interband_ε2": {"0.5 eV": 46, "0.75 eV": 41, "1 eV": 29, "1.25 eV": 28, "1.5 eV": 37, "2 eV": 32, "3 eV": 12, "5 eV": 9.0}, "plasmonic_quality_−ε1/ε2_at_633_nm": 0.38, "colour_CIELAB": {"L*": 85, "a*": 1, "b*": 1, "C*": 1}, "sunlight_absorbed_by_an_opaque_piece_percent": 37, "daylight_through_a_10_nm_film_percent": 15, "width_of_hyperbolic_range_eV": 0.0, "absorption_of_a_small_sphere_in_water_um2_per_um3": {"400 to 700 nm": 13, "700 to 1350 nm": 3.4}, "mean_interband_ε2_from_800_to_2500_nm": 35}, "structure": {"cell": {"a": 3.63, "c": 3.699}, "sites": [["Cu", "2e", 0, 0.5, 0.5], ["Fe", "1a", 0, 0, 0], ["Ga", "1c", 0.5, 0.5, 0]], "relaxed_in": "r²SCAN", "starting_structure": "a calculated one from the Alexandria database"}, "ground_state": {"method": "r²SCAN", "program": "dft", "energy_above_hull_meV_per_atom": 89, "magnetic_order": "antiferromagnetic"}, "notes_on_the_results": {"notes": ["The free electrons' plasma energy is 4.03 eV (4.7 across c and 2.1 along c). The plasmon is given for light polarised across c, where the crystal conducts best. That polarisation's ε₁ first rises through zero at 1.17 eV, but with an ε₂ of 29 that is too damped to count as a plasmon. The lowest zero that is sharp, or has little loss, is the plasmon at 16.60 eV.", "Up to 8 eV, the mean ε₂ of the transitions between bands has local peaks of 49 at 1.8 eV and 9.0 at 5.0 eV. For light polarised across c, the ε₂ of the transitions between bands is already over 1 at 0.3 eV, the lowest energy that is looked at, so no onset is given. A clear window, in which it stays under 1 just above the plasmon, is looked for only where the plasmon lies under 5 eV.", "At 633 nm, depending on the polarisation, it reflects 66% across c and 75% along c, a contrast of 9 points.", "The absorption of a small sphere of it in water has no strong, clear peak between 0.5 and 5 eV, but rises to 53 μm² per μm³ by 5 eV. The sphere's plasmon needs ε₁ near −3.5 and a small ε₂.", "From 4.28 eV to 5.31 eV, ε₁ is negative for one polarisation and positive for another, and that is the widest of several such stretches. But to count as hyperbolic it has to be larger in size than ε₂ in both, and no such range is 0.05 eV wide. Within that stretch it comes nearest at 4.50 eV, where ε is −1.2 + 7.1i across c and 1.0 + 6.5i along c."]}, "run_times": {"this_property": ["r²SCAN single point with independent-particle optics (8 atoms, 968 k-points, 484-point k-mesh for the optics, 112 bands, k·p interpolation between the k-points, spin-polarised): 2.2 min on 4 vCPUs (AMD EPYC)."]}}